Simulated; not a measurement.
{"film": "amorphous In–Ga–Zn oxide (In:Ga:Zn = 2:1:2)", "defect": "one Cl in place of an O", "series": "Cl atoms in place of O in amorphous In–Ga–Zn oxide (In:Ga:Zn = 2:1:2), from site to site", "method": "Plane-wave PAW DFT in our DFT code, at the one k-point (¼, ¼, ¼) and at the film's own fixed lattice. r²SCAN found the structures, with the middle of a smooth cutoff at 330 eV in the searches and then at 540 eV. HSE06, DD-PBE0 and HISS are single points at those structures, at 510 eV. DD-PBE0 has 1/ε∞ = 0.265 of exact exchange, by the film's calculated ε∞, and HISS is a double range-separated hybrid. An even number of electrons was relaxed without spin, and then tested for a lower magnetic state in r²SCAN, but not in the hybrids. \"HSE06, relaxed\" is no single point, but has each structure converged again in HSE06. At each charge DFT relaxed starting structures about the site. Where a first round of those gave a form of the wanted sort, with an even number of electrons, a learned potential proposed more. The lowest form of that sort was taken, which needn't be the lowest in the cell. Where hops were searched, it then settled, step by step, into any lower minimum that it reaches with its charge kept, either over less than 0.2 eV or, if that minimum is no hop away, by a way no higher than its lowest hop. The film wasn't annealed about it. At +1 it's the ion Cl⁻ at the chosen O's site, or within 2.5 Å of it. At −1, r²SCAN searched for a form that traps two further electrons on metals, of which one lies within 4.2 Å of that site or of the ion. Where there is none, or the level (+1/−1) lies over the conduction edge, it's a shallow donor as far as this search shows, and any such trap is at most metastable. Its starts had the ion at or beside its site, so that form and level are for an ion that has had no time to diffuse away. Parting into a neutral vacancy and a distant ion is often lower, and is estimated apart, where both were calculated. That adds the vacancy's formation energy to that of the added ion that is its cell's lowest in r²SCAN, with no interaction or barrier. Charge 0 wasn't searched, since all three traps of one electron that we tested gave it to the band in a larger cell. A formation energy has the Fermi level at the same method's conduction edge, counts Cl from ½Cl₂ and O from ½O₂ at rest, and has Kumagai and Oba's correction for a charge's images. A level (q/q′) is the Fermi level at which those charges' lowest forms tie. Unless they say otherwise, levels are counted from the same method's conduction edge in the perfect cell, with its atoms at rest, so a positive one is in the band. The valence edge is that cell's highest filled level, and a level under it means that the holes would rather be in the band. Two charges' forms may lie at different places, and what is calculated from both then includes the energy of that move. The edges are from a 2×2×2 mesh through Γ. Electrons that spread over more than a quarter of the atoms are the band's, and give no value. Atoms' charges and spins, lengths and harmonic wavenumbers are r²SCAN's, the last with all but the defect's own atoms held. A free energy adds the ideal gases, those atoms' modes and an O₂'s spin states, less the chosen O's three modes for each O of the film that those atoms include or replace, and no other change in the film's vibrations or edges. To see whether the glass itself had relaxed, each of r²SCAN's forms was undone and relaxed, which can miss a gain. A form one hop away wasn't, and may include one. It's the end of a hop that was recorded, and others may end lower. In, Ga and Zn count as bonded to O, F or N within 2.65, 2.35 and 2.5 Å, and to Cl within 0.35 more. Two anions are bonded within 2.1 Å, or 2.3 with Cl. A metal's count of O leaves out an added O₂. Its bond to O is broken or made if it passes that length by 0.15 Å on both sides. Coordinates are in Å from the middle of the defect's anions, or from the O that has most of a lone hole, as are a form's distances to the chosen site and to other forms. The film's change leaves out any atom that is added or taken out, with its bonds.", "film's_making": "The film is modelled by 7 cubic, periodic and stoichiometric cells of 161 atoms, with no surface and no hydrogen of their own. A learned potential cooled each from a melt, at 10 K/ps from 1,900 to 700 K, at no pressure. 1 more of this film's cells was dropped for beginning to crystallise. r²SCAN relaxed the cells to zero pressure, though a cube keeps a shear stress of about 1 GPa, and aged them: it put a vacancy (neutral, and +2) or a proton at each O, or a hydride beside each metal atom, relaxed, undid that and relaxed again, and kept any form that was over 0.04 eV lower with no O–O or metal–metal bond. A wider search can still find lower ones. A sputtered or ALD film isn't made so, and its structure may differ.", "known_errors": "At 30 sites of ten such defects in three compositions, r²SCAN's search was repeated with up to twice the starts and other random shakes. Of their 55 forms, 51 kept their energy within 0.05 eV. The other four differed by 0.3 to 0.5 eV (20 to 35% of r²SCAN's mean gap), two each way, so a search can miss a lower form. The two that fell were among the five traps beside F or Cl, so the level (+1/−1) may well be too high, there by 0.15 eV. In cells four times as large, relaxed again in r²SCAN at the lower cutoff and with no new search, 55 formation energies moved by 0.13 eV, and 39 levels by 0.12 (root mean squares; both about 9% of that gap). Those of charged added O, of two holes and of two trapped electrons moved by up to 0.5. At the same structures, 16 r²SCAN levels differed in VASP by 0.04 eV, and 47 formation energies by 0.08 (root mean squares; 3 and 6% of that gap). At 15 sites this defect's formation energy at +1 was higher there, by 0.13 eV (9%) on average, for a reason that we haven't traced. From each method's conduction edge, 27 two-electron levels of added O, and of N, F or Cl in an O's place, lay on average 0.60 eV higher in r²SCAN than in the RPA with G₀W₀'s edge, and 0.42 higher in HSE06 (20 and 14% of G₀W₀'s gap). DD-PBE0's and HISS's differed from the RPA's by 2 and 4% of it (root mean squares).", "lab_check": "No energy or level of this defect in an amorphous film was compared with a measurement, so those and their trends with composition are unchecked. In crystals, the enthalpies of making ZnCl₂, GaCl₃ and InCl₃ from their metals' oxides and Cl₂, with O₂ given off, were compared with measured ones, at 298 K and with r²SCAN's harmonic modes. HSE06's were 0.06 eV off for each Cl (a root mean square; 25% of these small enthalpies), within our bar of 0.2 eV, r²SCAN's 28%, DD-PBE0's 24% and HISS's 9%. HSE06's changes between metals were off by 12% of the measured changes, within our bar of 50%. None has dispersion, which would lower these open crystals, so errors may cancel there. HSE06's gap of amorphous InGaZnO₄ is 21% under measured ones, and DD-PBE0's and HISS's are 8 to 9% over.", "cell": {"atoms": "In28 Ga14 Zn28 O91", "side_Å": 12.76, "film's_density_g/cm³": 6.03}, "site": "cell 5, site 157 (InGaZn), an O that was chosen at random, apart from its cell's others", "that_O_in_the_perfect_film": {"its_metals_(and_how_many_O_each_has)": "Ga at 1.80 Å (4 O), Zn at 1.96 Å (4 O), In at 2.10 Å (5 O)", "Bader_charge_e": -1.29, "electron's_potential_energy_over_the_mean_at_O_eV": -0.21, "atoms_within_3.5_Å_of_it_xyz": "O 0.00 0.00 0.00; Ga -0.64 0.52 -1.60; Zn 0.95 1.59 0.64; In 1.45 -1.51 0.18; O -1.84 1.85 -1.24; O 1.12 -2.01 -1.87; O 1.31 1.17 2.47; O 0.76 -2.18 1.98; O 2.02 2.16 -0.83; O -1.54 -0.84 -2.57; O 0.26 1.08 -3.10; O -0.26 3.14 0.98; In 0.43 -0.58 3.24; Zn -2.18 2.53 0.55; Ga -0.66 -2.47 -2.25; O 3.33 -0.76 0.43; O -1.67 -1.47 2.67"}, "cell's_gap_eV": {"r²SCAN": 1.16, "HSE06": 2.26, "DD-PBE0": 3.1, "HISS": 3.17, "HSE06, relaxed": 2.3}, "calculated_static_permittivity_in_the_correction": 13.2, "charges": [{"charge": "+1", "starting_structures": "35", "it_is": "a chloride ion", "its_anions": [{"atom": "Cl", "its_metals_(and_how_many_O_each_has)": "Ga at 2.36 Å (4 O), In at 2.65 Å (4 O)", "Bader_charge_e": -0.67}], "from_the_chosen_site_Å": 0.78, "film's_change": {"furthest_move": "O by 1.22 Å", "move_over_0.5_Å": "5 O, 2 Zn and 1 In", "bonds_broken": "2 In–O, 1 Ga–O and 2 Zn–O", "bonds_made": "2 In–O, 1 Ga–O and 2 Zn–O"}, "atoms_within_3.5_Å_xyz": "Cl 0.00 0.00 0.00; Ga 0.20 1.12 -2.07; In 1.98 -1.75 -0.24; Zn 2.55 1.27 0.21; O -1.13 -1.21 2.38; O 1.90 1.71 -1.54; In 0.95 -0.48 2.82; O 1.33 -2.17 1.62; O -2.93 -0.52 0.50; O -1.13 2.33 -1.58; O -0.92 -0.34 -2.89; O 1.94 1.16 2.07; Ga -2.38 0.23 2.07; O 1.62 -1.60 -2.27; Zn -1.32 2.92 0.29; O -0.98 -2.85 -1.18; Ga -0.16 -1.99 -2.56; In -1.90 -2.53 0.77", "its_own_atoms'_wavenumbers_cm⁻¹": [275, 212, 160], "formation_energy_eV": {"r²SCAN": 1.58, "HSE06": 1.98, "DD-PBE0": 2.33, "HISS": 2.51, "HSE06, relaxed": 2.02}, "of_which_the_images'_correction_in_r²SCAN_eV": 0.07, "to_add_for_a_free_energy_eV": {"against": "1 bar of Cl₂ and 0.2 bar of O₂"}}, {"charge": "−1", "starting_structures": "39, of which 29 shared their charge with a band, or had no bond to hold it", "it_is": "a chloride ion, with two electrons trapped near it", "its_anions": [{"atom": "Cl", "its_metals_(and_how_many_O_each_has)": "Ga at 2.20 Å (3 O), In at 2.68 Å (4 O), Zn at 2.77 Å (4 O)", "Bader_charge_e": -0.63}], "trapped_electrons": {"of_the_highest_filled_level": "Ga with 2 O has 16% (and gains 0.64 e), In with 4 O has 15% (and gains 0.57 e)", "closest_of_those_metals": "Ga–In at 2.55 Å, against 3.06 in the perfect film"}, "from_the_chosen_site_Å": 0.41, "film's_change": {"furthest_move": "Ga by 1.55 Å", "move_over_0.5_Å": "1 Ga, 2 Zn, 3 In and 7 O", "bonds_broken": "5 In–O, 2 Ga–O and 2 Zn–O", "bonds_made": "4 In–O and 3 Zn–O"}, "atoms_within_3.5_Å_xyz": "Cl 0.00 0.00 0.00; Ga -0.45 0.63 -2.05; In 1.69 -2.08 -0.19; Ga -2.24 -1.21 1.09; Zn 2.57 0.95 0.42; O 1.71 0.94 2.19; O -1.52 2.05 -1.69; O 1.04 -2.35 1.69; O -1.27 -1.07 2.61; O -3.11 0.07 0.19; O 1.22 -1.93 -2.19; In 0.73 -0.66 3.01; Zn -1.86 2.56 0.19; O 0.11 3.12 0.66; O -1.34 -0.78 -2.89; O 2.44 1.97 -1.22; O 3.34 -0.83 0.05", "its_own_atoms'_wavenumbers_cm⁻¹": [329, 200, 146], "trapped_electrons'_Kohn–Sham_level_from_the_conduction_edge_eV": {"r²SCAN": -0.16, "HSE06": -0.83, "DD-PBE0": -1.61, "HISS": -1.41, "HSE06, relaxed": -0.9}, "formation_energy_eV": {"r²SCAN": 5.9, "HSE06": 5.91, "DD-PBE0": 5.56, "HISS": 5.84, "HSE06, relaxed": 5.86}, "of_which_the_images'_correction_in_r²SCAN_eV": 0.1, "to_add_for_a_free_energy_eV": {"against": "1 bar of Cl₂ and 0.2 bar of O₂"}}], "between_the_charges'_forms_in_r²SCAN_Å": {"+1 and −1": 0.5}, "levels_from_the_conduction_edge_eV": {"(+1/−1)": {"r²SCAN": 2.16, "HSE06": 1.97, "DD-PBE0": 1.61, "HISS": 1.67, "HSE06, relaxed": 1.92}}, "stablest_of_these_charges_at_the_conduction_edge,_before_any_hop": {"r²SCAN": "+1", "HSE06": "+1", "DD-PBE0": "+1", "HISS": "+1", "HSE06, relaxed": "+1"}, "those_methods_agree_on_it": true, "formation_energy_of_this_site's_bare_vacancy,_before_any_settling_elsewhere,_by_charge_eV": {"+2": {"r²SCAN": 3.42, "HSE06": 3.78, "DD-PBE0": 4.56, "HISS": 5.11, "HSE06, relaxed": 3.86}, "0": {"r²SCAN": 3.49, "HSE06": 3.31, "DD-PBE0": 3.35, "HISS": 3.75, "HSE06, relaxed": 3.31}}, "energy_of_filling_it_from_½Cl₂,_with_electrons_at_the_conduction_edge_eV": {"from charge 0 to +1": {"r²SCAN": -1.9, "HSE06": -1.33, "DD-PBE0": -1.02, "HISS": -1.24, "HSE06, relaxed": -1.29}, "from charge +2 to +1": {"r²SCAN": -1.83, "HSE06": -1.8, "DD-PBE0": -2.23, "HISS": -2.6, "HSE06, relaxed": -1.84}}, "if_it_parts_into_that_vacancy_and_a_distant_ion": {"added_ions_compared_in_this_cell": 1, "formation_energy_of_the_lowest_at_−1_eV": {"r²SCAN": -0.5, "HSE06": -0.39, "DD-PBE0": -0.8, "HISS": -0.96, "HSE06, relaxed": -0.43}, "its_sum_with_the_neutral_vacancy's_eV": {"r²SCAN": 2.98, "HSE06": 2.92, "DD-PBE0": 2.55, "HISS": 2.79, "HSE06, relaxed": 2.88}, "that_sum_over_the_searched_form_at_−1_eV": {"r²SCAN": -2.91, "HSE06": -3.0, "DD-PBE0": -3.01, "HISS": -3.05, "HSE06, relaxed": -2.98}, "level_(+1/−1)_with_that_sum,_from_the_conduction_edge_eV": {"r²SCAN": 0.7, "HSE06": 0.47, "DD-PBE0": 0.11, "HISS": 0.14, "HSE06, relaxed": 0.43}}, "notes": ["At charge +1, this is the form into which it settled while its hops were searched, 0.02 eV under the first search's lowest in r²SCAN. ", "At charge −1, in r²SCAN, the highest filled level lies over the conduction edge or within 0.3 eV of it, so in a larger cell the band may take its electrons.", "In r²SCAN, HSE06, DD-PBE0, HISS and relaxed HSE06 it's a shallow donor here, unless the ion can leave its site behind, and this form at −1 is at most metastable."], "note_on_the_runs": "A run of rough relaxations has up to four, with the time of all and the steps of the longest.", "run_times": ["rough r²SCAN relaxations of a search, in our DFT code, 44 runs (161 atoms): 100 to 3,446 s each on 4 vCPUs (AMD EPYC, AMD EPYC 9755, Intel Xeon).", "relaxations with a learned potential, and not DFT (161 atoms): 6 s on one shared H100.", "r²SCAN relaxation and single point, in our DFT code, 4 runs (161 atoms): 149 to 218 s each on 8 vCPUs (AMD EPYC, AMD EPYC 9755).", "single points in HSE06, DD-PBE0, HISS, with the search for lower states, in our DFT code, 3 runs (161 atoms): 59 to 64 s each on one H100.", "HSE06 relaxation and single point, in our DFT code, 3 runs (161 atoms): 24 to 33 s each on one H100.", "r²SCAN force constants by finite differences, in our DFT code, 4 runs (161 atoms): 254 to 564 s each on 8 vCPUs (AMD EPYC, AMD EPYC 9755, Intel Xeon).", "the molecule Cl₂ in each method, with its modes, in our DFT code (2 atoms): 120 s on 8 vCPUs (AMD EPYC).", "the molecule O₂ in each method, in our DFT code (2 atoms): 48 s on one H200.", "rough r²SCAN relaxations of a search, in our DFT code (161 atoms): 73 s on 8 vCPUs (AMD EPYC).", "single points in HSE06, DD-PBE0, HISS, with the search for lower states, in our DFT code (161 atoms): 45 s on one H200.", "HSE06 relaxation and single point, in our DFT code (161 atoms): 20 s on one H200.", "single points in r²SCAN, HSE06, DD-PBE0, HISS, with the search for lower states, in our DFT code (161 atoms): 113 s on one H200.", "single points in HSE06, with the search for lower states, in our DFT code (161 atoms): 37 s on one H200."]}